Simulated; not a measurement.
{"formula": "Cu3NbS4", "space_group": "P-43m", "property": "vacancy", "of": {"defect": "S vacancy", "charge": 0}, "method": {"name": "r²SCAN supercell, relaxed in a fixed cell", "program": "dft", "known_error": "In 25 pure metals the vacancy's energy was 0.3 eV from the measured one on average and up to 1.1 eV off, and five vacancies other than O's in compounds with a gap were 0.2 to 1.1 eV too low; no alloy or metallic compound was checked, and of magnetic compounds only two oxides, whose O vacancies were 0.3 and 0.9 eV too high."}, "notes": ["It is in a supercell of 64 atoms that repeats every 11.0 Å.", "In the compound the chemical potential of S is at most its element's, and wherever it is lower, the vacancy costs less by as much.", "Only the neutral defect was calculated, though in a crystal with a gap a charged one may cost less.", "The remaining notes are on the crystal's structure and ground state.", "r²SCAN puts Cu's and Ag's filled d levels too high, so such a compound's gap is typically 0.6 to 1.1 eV too narrow, and can close."], "values": {"formation_energy_with_its_atom_put_in_its_element_eV": 4.11, "the_same_with_no_atom_moved_eV": 4.24, "element_as": "orthorhombic S₈ (space group Fddd)", "change_of_net_moment_muB": 0.0}, "structure": {"cell": {"a": 5.485}, "sites": [["Cu", "3c", 0, 0.5, 0.5], ["Nb", "1b", 0.5, 0.5, 0.5], ["S", "4e", 0.2568, 0.2568, 0.2568]], "relaxed_in": "r²SCAN", "starting_structure": "a measured one from the Crystallography Open Database"}, "ground_state": {"method": "r²SCAN", "program": "dft", "energy_above_hull_meV_per_atom": 0, "magnetic_order": "none"}, "notes_on_the_results": {"notes": ["Relaxing moves the nearest atoms: 1 Nb by 0.16 Å outwards; 3 Cu by 0.01 Å outwards.", "The crystal's gap in r²SCAN is 1.83 eV, and the vacancy leaves 2.0 electrons in it, about 0.4 eV above the valence band.", "A learned potential (PET-OMat) gave DFT its first guess. It also pushed the atoms around this vacancy to look for other minima, and the lowest that it reached in that way led DFT to the same energy as another starting structure."]}, "run_times": {"this_property": ["The learned potential PET-OMat, relaxations of a supercell with a vacancy (63 atoms, 1 defect position): 41 s on 16 vCPUs (Intel Xeon).", "r²SCAN relaxation in a fixed cell, 3 runs (4 k-points): from 14 s (64 atoms, 4 steps) to 51 s (63 atoms, 12 steps) on 16 vCPUs (AMD EPYC), summing to 87 s.", "r²SCAN single point, 5 runs (63 atoms): from 17 s (4 k-points, spin-polarised) to 29 s (3×3×3 k-mesh) on 16 vCPUs (AMD EPYC), summing to 1.9 min.", "r²SCAN single point (63 atoms, 4 k-points): 26 s on 4 vCPUs (AMD EPYC).", "r²SCAN single point, 2 runs (8 atoms): 6 s (6×6×6 k-mesh) and 6 s (32 k-points) on 4 vCPUs.", "Together these used 67 vCPU-minutes.", "Its runs, timed or not, include those on the perfect crystal, but not any shared ones behind its element's energy."]}}